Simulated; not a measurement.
{"formula": "KGaCl3", "space_group": "P2_1/c", "property": "effective masses", "method": {"name": "r²SCAN+rVV10 without spin–orbit coupling or phonons, as the bare bands' conductivity masses, averaged over each edge's carriers at 300 K", "program": "The DFT code and BoltzTraP2 26.3.1"}, "notes": ["A carrier's mass is the harmonic mean over directions.", "The distance to the next band is the least at one k-point, among the states within 0.1 eV of the edge.", "A density-of-states mass gives the effective density of states at 300 K, and can lie under the conductivity mass where a band isn't parabolic.", "Coordinates of k are in the reciprocal axes of the conventional cell.", "The remaining notes are on the crystal's structure and ground state.", "The gap of a halide in r²SCAN+rVV10 is typically 25 to 35% too narrow, by our tests."], "caution": "Some of these results are doubtful; see the notes after them.", "values": {"electron_mass_mₑ": 3.9, "electron_masses_by_direction_mₑ": {"at 14° from the normal to the ab plane": 2.0, "along b": 6.2, "at 14° from a": 9.9}, "electron_density_of_states_mass_mₑ": 4.4, "effective_density_of_conduction_states_at_300_K_per_cm3": 2.3e+20, "conduction_bottom_at": "zone-boundary point k = (0.5, 0, 0)", "distance_to_the_next_conduction_band_eV": 0.0, "hole_mass_mₑ": 10, "hole_masses_by_direction_mₑ": {"at 9° from a": 7.7, "at 9° from the normal to the ab plane": 11, "along b": 16}, "hole_density_of_states_mass_mₑ": 8.4, "effective_density_of_valence_states_at_300_K_per_cm3": 6.1e+20, "valence_top_at": "Γ", "distance_to_the_next_valence_band_eV": 0.0}, "structure": {"cell": {"a": 7.034, "b": 8.246, "c": 11.692, "beta": 122.56}, "sites": [["K", "4e", 0.2982, 0.1375, 0.251], ["Ga", "4e", 0.3603, 0.5987, 0.4342], ["Cl", "4e", 0.102, -0.0139, 0.7266], ["Cl", "4e", 0.1829, 0.6887, 0.5327], ["Cl", "4e", 0.5328, 0.6796, 0.9176]], "relaxed_in": "r²SCAN+rVV10", "starting_structure": "a calculated one from the Open Quantum Materials Database"}, "ground_state": {"method": "r²SCAN+rVV10", "program": "dft", "energy_above_hull_meV_per_atom": 16, "magnetic_order": "none"}, "notes_on_the_results": {"notes": ["The remaining notes are on the crystal's structure and ground state.", "The crystal's relaxation moved far from the starting structure.", "The crystal lies 16 meV per atom above another structure of this formula, one built by analogy with a form of KInBr₃, in space group P-3."], "on_the_method": {"known_error": "We have no test on bands as narrow as its electrons' and holes', whose masses depend strongly on the functional, and whose real carriers often hop as small polarons."}}, "run_times": {"this_property": ["r²SCAN+rVV10 single point with band energies, 5 runs (20 atoms, 24 k-points): from 15 s (bands at 36 k-points) to 56 s (bands at 320 k-points) on 16 vCPUs, summing to 2.3 min.", "BoltzTraP2, band interpolation and Boltzmann transport (20 atoms, 4 bands, 425 irreducible k-points): 4 s on 4 vCPUs (AMD EPYC).", "Together these used 37 vCPU-minutes."]}}